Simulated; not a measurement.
{"formula": "Na2CrO4·4H2O", "space_group": "P2_1/c", "property": "band gap", "method": {"name": "HSE06, without phonons or spin–orbit coupling, but for the values that name the coupling", "program": "dft", "known_error": "We have no test on chromates, and in our tests on 35 oxides of other early transition metals with wide gaps, HSE06 lay 1.0 eV above the measured edge of absorption on average."}, "notes": ["The chromate ion also absorbs light below this gap, by an excitation within the ion, so the gap is no edge of absorption.", "Coordinates of k are in the reciprocal axes of the conventional cell."], "structure": {"cell": {"a": 6.145, "b": 11.049, "c": 12.09, "beta": 104.83}, "sites": [["Na", "4e", 0.0218, 0.1777, 0.389], ["Na", "4e", 0.2509, 0.0731, 0.0028], ["Cr", "4e", 0.2367, 0.6017, 0.761], ["O", "4e", 0.1236, 0.5704, 0.6272], ["O", "4e", 0.1461, 0.2435, 0.5806], ["O", "4e", 0.1541, 0.5076, 0.8455], ["O", "4e", 0.1622, 0.7396, 0.7878], ["O", "4e", 0.3001, 0.5939, 0.0671], ["O", "4e", 0.3653, 0.2293, 0.888], ["O", "4e", 0.3839, 0.5558, 0.3781], ["O", "4e", 0.4829, 0.0946, 0.7129], ["H", "4e", 0.0369, 0.2443, 0.6269], ["H", "4e", 0.2511, 0.5628, 0.9888], ["H", "4e", 0.2716, 0.1956, 0.6252], ["H", "4e", 0.3064, 0.6306, 0.3473], ["H", "4e", 0.3673, 0.5247, 0.1143], ["H", "4e", 0.4006, 0.188, 0.8236], ["H", "4e", 0.4005, 0.5098, 0.312], ["H", "4e", 0.484, 0.2096, 0.4106]], "relaxed_in": "r²SCAN", "starting_structure": "a calculated one from the Materials Project"}, "values": {"band_gap_eV": 4.73, "gap_type": "indirect, but nearly direct", "valence_top_at": "Γ", "conduction_bottom_at": "zone-boundary point k = (0.5, 0, 0)", "least_direct_gap_eV": 4.75, "least_direct_gap_at": "zone-boundary point k = (0.5, 0, 0)", "band_gap_with_spin_orbit_eV": 4.73}, "ground_state": {"method": "r²SCAN", "program": "dft", "energy_above_hull_meV_per_atom": 0, "band_gap_eV": 3.53, "magnetic_order": "none"}, "notes_on_the_results": {"notes": ["Spin–orbit coupling doesn't change the gap in r²SCAN on this structure, and so is taken not to change HSE06's."]}, "run_times": {"this_property": ["HSE06 single point with band energies (76 atoms, 6 k-points, bands at 7 k-points): 52 s on 32 vCPUs (Intel Xeon).", "r²SCAN+SOC single point with band energies (76 atoms, 12 k-points, with a search for the band edges over many further k-points): 1.8 min on 16 vCPUs (Intel Xeon).", "Together these used 56 vCPU-minutes.", "Of these, the runs added for a study of the band edges with spin–orbit coupling (methods run: r²SCAN+SOC) used 28 vCPU-minutes.", "A calculation may also rest on runs that weren't added for it."]}}